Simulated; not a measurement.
{"material": "amorphous Zr₀.₇Sc₀.₃O₁.₈₅ on 4H-SiC", "family": "amorphous insulators on GaN and silicon carbide", "design": {"channel": "4H-SiC", "host": "Zr", "guest": "Sc", "share": 0.3, "nitrogen": 0}, "what": "one cell of amorphous Zr₀.₇Sc₀.₃O₁.₈₅", "formula": "Sc10Zr24O63", "method": "Quenched from the melt with the learned potential PET-MAD, which also gave the vibrations, and relaxed with its cell in r²SCAN (our DFT code). The gap with vibrations is from one snapshot, so its difference from the gap at rest is noisy. A gap is at Γ. It passes over one filled level for every 20 anions, and up to as many empty ones that are spread over fewer than ten atoms. The optical permittivity is from r²SCAN in VASP.", "check_against_measurements": {"summary": "Barriers for holes were compared with 18 photoemission values from three groups, mostly of simple oxides on GaN. A change of insulator within one group's values was 0.63 eV off, against 1.03 eV for predicting no change, but among the metal oxides alone it was hardly better than predicting no change. Barriers for electrons failed the same check (1.6 eV off, no better than no change), and oxynitrides, the interface's own dipole and the other properties are unchecked.", "properties": {"barrier for holes": {"bar": "missed, with an error in a change of 0.63 eV, where 0.5 was allowed and predicting no change gives 1.03", "least_change_taken_as_resolved": "0.65 eV"}}, "failed": {"barrier for electrons": "an error in a change of 1.63 eV, against a bar of 0.50 and 1.60 for predicting no change"}}, "known_limit": "Against 12 measured cases on GaN and SiC, ten of this method's conduction edges were within about 0.8 eV, as often high as low. MgO's was about 3 eV too low, and that of an oxide of Al and Ti 1.5 eV too high. So a change in the barrier for electrons between insulators was no better than predicting none.", "caveats": ["By our own rule, a cell is partly crystallised if its cations' strongest Bragg peak is over half a perfect crystal's. Glassy ones have 0.15 to 0.4 of it, and some lie between.", "The hybrid's gaps of these glasses can miss those of real films by about 2 eV either way. Silica's is 9.9 eV against a measured 8.9 (Afanas'ev and Stesmans, 2000), and MgO's barriers on GaN are 2.3 eV for holes and 0.1 for electrons, against a measured 1.2 and 2.8 (Supardan and colleagues, 2019)."], "quench_ps": 14.1, "partly_crystallised": false, "density_g_cm3": 4.843, "optical_permittivity_zz": 4.327, "gap_ev": {"r2scan": 4.232, "hse06": 5.309, "dielectric_dependent_pbe0": 5.896, "dielectric_dependent_pbe0_with_vibrations": 5.757}, "cations": {"Sc": {"anions_around": 6.0, "median_bond_angstrom": 2.117}, "Zr": {"anions_around": 6.5, "median_bond_angstrom": 2.134}}, "largest_force_left_ev_angstrom": 0.031, "structure_from_learned_potential": {"lattice_angstrom": [[10.816, 0.0, 0.0], [0.0, 10.816, 0.0], [0.0, 0.0, 10.816]], "sites_fractional": [["Sc", 0.0397, 0.2991, 0.9762], ["O", 0.1807, 0.7307, 0.6198], ["O", 0.5837, 0.9942, 0.2468], ["O", 0.9813, 0.7234, 0.8901], ["Zr", 0.4753, 0.6717, 0.3642], ["Zr", 0.8714, 0.0611, 0.6657], ["Zr", 0.6667, 0.6223, 0.1269], ["Zr", 0.1467, 0.0889, 0.7401], ["O", 0.1926, 0.2474, 0.8739], ["O", 0.403, 0.0093, 0.0955], ["O", 0.9976, 0.4715, 0.8761], ["Zr", 0.5376, 0.1991, 0.6998], ["O", 0.6941, 0.5516, 0.6755], ["O", 0.3732, 0.8287, 0.3594], ["O", 0.4475, 0.5208, 0.7616], ["Zr", 0.9932, 0.1094, 0.2502], ["Zr", 0.2906, 0.3517, 0.7374], ["O", 0.6804, 0.2819, 0.8037], ["Sc", 0.7022, 0.12, 0.9168], ["O", 0.9912, 0.2011, 0.7319], ["O", 0.8356, 0.7295, 0.0982], ["O", 0.0535, 0.432, 0.116], ["O", 0.6893, 0.0659, 0.6975], ["O", 0.4376, 0.2938, 0.8531], ["Zr", 0.9463, 0.576, 0.0273], ["Sc", 0.5346, 0.4788, 0.5868], ["O", 0.8385, 0.7273, 0.366], ["O", 0.6189, 0.7679, 0.2483], ["Zr", 0.1434, 0.8298, 0.9659], ["Sc", 0.3208, 0.1271, 0.5227], ["Sc", 0.0462, 0.6122, 0.7422], ["O", 0.4813, 0.0493, 0.5819], ["O", 0.0817, 0.6772, 0.1235], ["O", 0.4127, 0.3181, 0.5984], ["Sc", 0.5566, 0.8862, 0.096], ["Sc", 0.7314, 0.3277, 0.1226], ["O", 0.8472, 0.3039, 0.9694], ["Zr", 0.974, 0.4036, 0.284], ["O", 0.6188, 0.5681, 0.4389], ["O", 0.332, 0.1363, 0.7302], ["Zr", 0.727, 0.2571, 0.4239], ["O", 0.9971, 0.9024, 0.0523], ["O", 0.1943, 0.5023, 0.6796], ["O", 0.1823, 0.2538, 0.6035], ["O", 0.9403, 0.696, 0.6081], ["Zr", 0.5833, 0.9099, 0.6599], ["Zr", 0.2957, 0.9446, 0.2499], ["O", 0.0708, 0.4741, 0.4343], ["O", 0.5223, 0.0651, 0.8585], ["O", 0.7229, 0.8195, 0.7788], ["O", 0.7028, 0.9517, 0.0181], ["O", 0.023, 0.9427, 0.7233], ["Zr", 0.7155, 0.9098, 0.3653], ["O", 0.2144, 0.6932, 0.8585], ["Zr", 0.0166, 0.325, 0.5563], ["Zr", 0.5015, 0.1593, 0.2135], ["O", 0.6939, 0.0808, 0.4338], ["O", 0.7709, 0.5655, 0.915], ["O", 0.602, 0.2974, 0.2856], ["O", 0.9204, 0.4582, 0.655], ["O", 0.5881, 0.7231, 0.9935], ["O", 0.8878, 0.9413, 0.5182], ["O", 0.1822, 0.0076, 0.5601], ["O", 0.635, 0.316, 0.5703], ["O", 0.2182, 0.9908, 0.8966], ["Zr", 0.8097, 0.4165, 0.8072], ["O", 0.8676, 0.96, 0.2598], ["Sc", 0.6285, 0.6663, 0.819], ["Sc", 0.4475, 0.396, 0.0064], ["O", 0.3806, 0.2445, 0.0881], ["Zr", 0.9703, 0.8008, 0.2395], ["O", 0.3006, 0.4964, 0.0094], ["Zr", 0.3611, 0.1231, 0.9359], ["O", 0.4691, 0.6088, 0.1852], ["O", 0.3513, 0.1071, 0.3348], ["O", 0.624, 0.8194, 0.508], ["Zr", 0.8055, 0.5969, 0.5122], ["O", 0.8285, 0.4996, 0.1697], ["O", 0.2795, 0.8057, 0.1023], ["Zr", 0.0508, 0.8538, 0.5477], ["O", 0.0544, 0.1648, 0.0972], ["O", 0.6091, 0.4544, 0.0631], ["O", 0.4772, 0.7799, 0.745], ["O", 0.8393, 0.4323, 0.4241], ["O", 0.8809, 0.2026, 0.5319], ["O", 0.8506, 0.2514, 0.2523], ["Sc", 0.1918, 0.6078, 0.4681], ["O", 0.1126, 0.9595, 0.2727], ["O", 0.6239, 0.1891, 0.0684], ["Zr", 0.3335, 0.6642, 0.718], ["O", 0.8602, 0.037, 0.864], ["O", 0.2886, 0.5802, 0.3175], ["Zr", 0.844, 0.8665, 0.9343], ["O", 0.0565, 0.249, 0.3633], ["O", 0.0872, 0.7499, 0.3882], ["Zr", 0.278, 0.6165, 0.139], ["O", 0.3897, 0.6101, 0.5331]]}, "structure_after_r2scan": {"lattice_angstrom": [[10.867, -0.222, -0.121], [-0.222, 10.775, -0.033], [-0.121, -0.033, 10.684]], "sites_fractional": [["Sc", 0.09, 0.3314, 0.9916], ["O", 0.1637, 0.7252, 0.627], ["O", 0.5869, 0.9617, 0.2445], ["O", 0.9852, 0.726, 0.8769], ["Zr", 0.442, 0.6409, 0.33], ["Zr", 0.8686, 0.0795, 0.6725], ["Zr", 0.6696, 0.6163, 0.1243], ["Zr", 0.1484, 0.0907, 0.7504], ["O", 0.2067, 0.2306, 0.8861], ["O", 0.4089, 0.0, 0.1012], ["O", 0.0199, 0.4809, 0.8832], ["Zr", 0.5436, 0.1923, 0.7063], ["O", 0.6672, 0.5788, 0.6394], ["O", 0.3499, 0.8014, 0.3686], ["O", 0.4418, 0.5128, 0.755], ["Zr", 0.0137, 0.1332, 0.2647], ["Zr", 0.3058, 0.3469, 0.7556], ["O", 0.7009, 0.2552, 0.817], ["Sc", 0.6955, 0.0965, 0.9344], ["O", 0.9942, 0.2144, 0.7476], ["O", 0.8302, 0.7299, 0.0795], ["O", 0.0743, 0.4668, 0.1344], ["O", 0.6869, 0.0591, 0.6802], ["O", 0.4557, 0.2908, 0.8693], ["Zr", 0.9396, 0.5766, 0.0217], ["Sc", 0.5184, 0.4761, 0.5715], ["O", 0.8187, 0.7566, 0.3362], ["O", 0.5744, 0.7354, 0.2274], ["Zr", 0.145, 0.8258, 0.9675], ["Sc", 0.3232, 0.1228, 0.532], ["Sc", 0.0332, 0.6045, 0.7299], ["O", 0.4785, 0.0393, 0.5865], ["O", 0.0724, 0.6955, 0.114], ["O", 0.4146, 0.306, 0.6016], ["Sc", 0.5421, 0.8635, 0.0828], ["Sc", 0.7459, 0.3287, 0.13], ["O", 0.8827, 0.3323, 0.9955], ["Zr", 0.9787, 0.4318, 0.3], ["O", 0.586, 0.5553, 0.4088], ["O", 0.3402, 0.1321, 0.7391], ["Zr", 0.734, 0.291, 0.4331], ["O", 0.9974, 0.9098, 0.0418], ["O", 0.1883, 0.4835, 0.6972], ["O", 0.1878, 0.2439, 0.6191], ["O", 0.9173, 0.7045, 0.5976], ["Zr", 0.5811, 0.8973, 0.6551], ["Zr", 0.3003, 0.9324, 0.2535], ["O", 0.07, 0.5006, 0.4562], ["O", 0.5244, 0.0525, 0.864], ["O", 0.7157, 0.8126, 0.7751], ["O", 0.6991, 0.9254, 0.0146], ["O", 0.0099, 0.9517, 0.7295], ["Zr", 0.7278, 0.935, 0.3662], ["O", 0.2295, 0.6807, 0.8804], ["Zr", 0.0395, 0.3393, 0.5727], ["Zr", 0.5306, 0.1431, 0.2388], ["O", 0.6758, 0.1113, 0.4018], ["O", 0.7795, 0.551, 0.8888], ["O", 0.6133, 0.3129, 0.2852], ["O", 0.9247, 0.4541, 0.667], ["O", 0.5819, 0.6986, 0.9843], ["O", 0.8856, 0.9657, 0.5147], ["O", 0.1773, 0.0037, 0.5681], ["O", 0.6381, 0.3234, 0.5844], ["O", 0.224, 0.9846, 0.8991], ["Zr", 0.8365, 0.3868, 0.82], ["O", 0.8772, 0.988, 0.2563], ["Sc", 0.6241, 0.6478, 0.808], ["Sc", 0.4459, 0.3961, 0.0363], ["O", 0.407, 0.2332, 0.1078], ["Zr", 0.9654, 0.8245, 0.2222], ["O", 0.2693, 0.4428, 0.9827], ["Zr", 0.3714, 0.118, 0.947], ["O", 0.4282, 0.5535, 0.1502], ["O", 0.3695, 0.0907, 0.3458], ["O", 0.6516, 0.8199, 0.5044], ["Zr", 0.7696, 0.6385, 0.4913], ["O", 0.8372, 0.5114, 0.1746], ["O", 0.2858, 0.791, 0.1038], ["Zr", 0.0337, 0.8605, 0.5564], ["O", 0.0724, 0.1972, 0.1151], ["O", 0.6246, 0.4457, 0.057], ["O", 0.4707, 0.7657, 0.7343], ["O", 0.8292, 0.4719, 0.4203], ["O", 0.8829, 0.2248, 0.5386], ["O", 0.867, 0.2728, 0.2695], ["Sc", 0.1907, 0.6459, 0.446], ["O", 0.1232, 0.9753, 0.2576], ["O", 0.6556, 0.168, 0.0959], ["Zr", 0.3203, 0.6494, 0.718], ["O", 0.8512, 0.0398, 0.8661], ["O", 0.2551, 0.5788, 0.2896], ["Zr", 0.8454, 0.8618, 0.9204], ["O", 0.0715, 0.2764, 0.3823], ["O", 0.069, 0.776, 0.384], ["Zr", 0.2442, 0.5885, 0.1017], ["O", 0.3677, 0.5985, 0.5221]]}, "run_times": ["r²SCAN and HSE06 on the channel's crystal in our DFT code (8 atoms): 8 s on 16 vCPUs (Intel Xeon).", "melt, quench and vibrations of the glass with PET-MAD, 6 runs (97 atoms): 780 to 2,124 s each on 4 vCPUs (AMD EPYC, Intel Xeon).", "r²SCAN relaxation of the glass in our DFT code, 6 runs (97 atoms): 97 to 454 s each on 16 vCPUs (Intel Xeon).", "levels of the glass in our DFT code, once with HSE06 and twice with dielectric-dependent PBE0, 6 runs (97 atoms): 196 to 343 s each on 16 vCPUs (AMD EPYC, Intel Xeon).", "melt and quench of the insulator on the channel with PET-MAD, 10 runs (274 atoms): 585 to 1,461 s each on 16 vCPUs (AMD EPYC, Intel Xeon).", "r²SCAN relaxation of the stack in our DFT code, 10 runs (370 atoms): 207 to 646 s each on 16 vCPUs (AMD EPYC, Intel Xeon)."]}